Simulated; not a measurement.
{"formula": "Sc8PtIn3", "space_group": "P6_3mc", "property": "electric field gradients and quadrupole couplings", "method": {"name": "r²SCAN", "program": "dft", "known_error": "These runs use the DFT code's usual PAW data, as the ground state did."}, "notes": ["The gradients are for atoms at rest. Vzz is the tensor's principal value of largest size. A coupling is the size of eQVzz/h, for the isotope's tabulated quadrupole moment Q (Stone, IAEA, INDC(NDS)-0833, 2021). A site's number counts its element's sites in the structure's order.", "Spin–orbit coupling is left out, which can move the gradients at and beside Pt and In. In our tests it moved some heavy elements' by next to nothing, and Bi's in Bi₂Se₃ by over half.", "We haven't compared a gradient at Pt with measurement, so the known error doesn't cover it.", "The gradients are those of the magnetic state, whose order, uneven filling of the orbitals or slight distortion can give a site a gradient or an asymmetry that the structure's symmetry forbids. Where it makes a site's atoms differ, the largest is given. An NQR line leaves out the hyperfine field of that order, which would split it."], "caution": "Some of these results are doubtful; see the notes after them.", "structure": {"cell": {"a": 9.841, "c": 6.432}, "sites": [["Sc", "2a", 0, 0, 0], ["Sc", "2b", "1/3", "2/3", 0.1224], ["Sc", "6c", 0.1746, 0.8254, 0.7682], ["Sc", "6c", 0.4746, 0.5254, 0.4903], ["Pt", "2b", "1/3", "2/3", 0.7152], ["In", "6c", 0.1642, 0.8358, 0.245]], "relaxed_in": "r²SCAN", "starting_structure": "a guess, made by putting other elements into another crystal's structure, and relaxing or resizing it with learned potentials"}, "values": {"sites": {"Sc1": {"Vzz_1e21_V_per_m2": -2.01, "asymmetry": 0.02, "isotope": "45Sc", "quadrupole_coupling_size_MHz": 10.7, "highest_NQR_line_MHz": 2.29}, "Sc2": {"Vzz_1e21_V_per_m2": -1.6, "asymmetry": 0.01, "isotope": "45Sc", "quadrupole_coupling_size_MHz": 8.53, "highest_NQR_line_MHz": 1.83}, "Sc3": {"Vzz_1e21_V_per_m2": -3.84, "asymmetry": 0.41, "isotope": "45Sc", "quadrupole_coupling_size_MHz": 20.4, "highest_NQR_line_MHz": 4.3}, "Sc4": {"Vzz_1e21_V_per_m2": -3.09, "asymmetry": 0.51, "isotope": "45Sc", "quadrupole_coupling_size_MHz": 16.4, "highest_NQR_line_MHz": 3.43}, "Pt": {"Vzz_1e21_V_per_m2": 14.8, "asymmetry": 0.0, "Vzz_axis": "along c (towards a neighbouring Sc)"}, "In": {"Vzz_1e21_V_per_m2": 5.15, "asymmetry": 0.76, "isotope": "115In", "quadrupole_coupling_size_MHz": 96.1, "highest_NQR_line_MHz": 15.2}}}, "ground_state": {"method": "r²SCAN", "program": "dft", "energy_above_hull_meV_per_atom": 0, "magnetic_order": "antiferromagnetic", "kind_of_order_is_decided_in_this_method": false}, "notes_on_the_results": {"notes": ["By Löwdin's projections in the DFT code, Pt's d orbitals hold 8.88 electrons, and dxy + dx²−y² − (dxz + dyz)/2 − dz² is −0.03, with z along the axis of Vzz. These counts move charge from anions to cations, so they compare only between sites with like neighbours, and to about 0.03 electron. A positive imbalance makes Vzz more positive, but uneven p orbitals, which aren't counted, often outweigh it.", "The gradient at Pt is what is left of large parts that cancel.", "At Sc1, Sc2, Sc3, Sc4 and In, a coarser mesh of k-points may change the gradient by up to a quarter, or by 0.04 × 10²¹ V/m² where it is small.", "The remaining notes are on the crystal's structure and ground state.", "The magnetic order is undecided, since the lowest states are too close to rank with confidence. DFT often gives a metal weak moments that the real one lacks, so this one's may not be real."]}, "run_times": {"this_property": ["r²SCAN single point with electric field gradients (48 atoms, 96 k-points, spin-polarised): 18 min on 16 vCPUs (Intel Xeon).", "r²SCAN single point with electric field gradients on a coarser k-mesh as a check (48 atoms, 60 k-points, spin-polarised): 5.0 min on 16 vCPUs (Intel Xeon).", "r²SCAN single point (48 atoms, 144 k-points, spin-polarised): 47 min on 16 vCPUs (Intel Xeon).", "Together these used 19 vCPU-hours."]}}